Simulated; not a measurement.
{"formula": "GdNi2Ga3", "space_group": "P6/mmm", "property": "orbital make-up of the electronic states", "method": {"name": "r²SCAN, with Löwdin's projections of the states", "program": "our DFT code", "known_error": "In our tests on 61 crystals, our DFT code and VASP agreed within 0.05 eV on a centre and 1 point on a share nine times in ten, but another choice of orbitals often changes a share by 10 to 60% of itself, and typically moves a centre by 0.1 eV, or by 0.3 for an early metal's d and 0.7 for a metal's p."}, "notes": ["Our DFT code projects the states on free atoms' orbitals, made orthogonal by Löwdin's method, and our own script averages over energy, so counts and shares are approximate.", "A shell's centre is the mean energy of the middle 80% of its filled states, over all its element's atoms, and its marks are the means around their 10% and 90% points. Its count includes its share of the bonds, so a formally empty shell has one too.", "r²SCAN puts Gd's filled 4f states about 3 eV too high, and its empty ones too low.", "Energies are from the Fermi level, and states are counted down to −12 eV, or −17 for Gd 5d, Ga 4s and Ga 4p. A shell may have gaps between its marks, so its centre is a mean and needn't be a level. Weight in a distant band can pull a mark far out, and the centre too.", "Densities of states are of both spins, and are converged to about 5%, except beside narrow peaks and in dips. Those at the Fermi level are averaged over about 0.1 eV, so beside a steep edge they take in its tail.", "The rest of the states lies in shells that aren't named, such as most elements' outer s, or in no orbital, as between the atoms. Most metals' empty p shells aren't projected on, so their neighbours' counts and shares take in part of that weight.", "The d shell of Gd is wide enough to take in part of the neighbours' states, so its weight in the filled states and at the Fermi level can be too high.", "These states are calculated without spin–orbit coupling, which would split Gd 4f.", "The remaining notes are on the crystal's structure and ground state.", "r²SCAN can choose the wrong magnetic order in a metal."], "values": {"filled_shells": {"Gd 5d": {"electrons_per_atom": 2.2, "centre_eV": -2.47, "lower_mark_eV": -7.0, "upper_mark_eV": -0.4}, "Gd 4f": {"electrons_per_atom": 7.0, "centre_eV": -5.09, "lower_mark_eV": -5.2, "upper_mark_eV": -5.0}, "Ni 3d": {"electrons_per_atom": 8.9, "centre_eV": -1.87, "lower_mark_eV": -3.1, "upper_mark_eV": -0.8}, "Ga 4s": {"electrons_per_atom": 1.0, "centre_eV": -7.18, "lower_mark_eV": -10.3, "upper_mark_eV": -3.2}, "Ga 4p": {"electrons_per_atom": 2.4, "centre_eV": -3.68, "lower_mark_eV": -8.4, "upper_mark_eV": -0.6}}, "states_at_the_fermi_level_per_eV_per_atom": 0.48, "mean_states_per_eV_per_atom_in_ranges_from_the_fermi_level": {"−1.5 to 0 eV": 0.91, "−0.3 to 0 eV": 0.56, "0 to 0.3 eV": 0.39, "0 to 1.5 eV": 0.31}, "shares_at_the_fermi_level_percent": {"Ni 3d": 41, "Ga 4p": 31, "Gd 5d": 20, "Ga 4s": 2, "Gd 4f": 1, "the rest": 4}, "states_at_the_fermi_level_per_eV_per_atom_of_its_element": {"Gd 5d": 0.57, "Gd 4f": 0.038, "Ni 3d": 0.59, "Ga 4s": 0.023, "Ga 4p": 0.3}}, "structure": {"cell": {"a": 5.206, "c": 3.97}, "sites": [["Gd", "1a", 0, 0, 0], ["Ni", "2c", "1/3", "2/3", 0], ["Ga", "3g", 0.5, 0, 0.5]], "relaxed_in": "r²SCAN", "starting_structure": "a calculated one from the Open Quantum Materials Database"}, "ground_state": {"method": "r²SCAN", "program": "our DFT code", "energy_above_hull_meV_per_atom": 8, "magnetic_order": "antiferromagnetic"}, "notes_on_the_results": {"notes": ["Within 1.5 eV of the Fermi level the density of states, per eV and atom and averaged over about 0.1 eV, is highest (1.95) at the lower end of that range. Within 1.5 eV of the Fermi level it is lowest (0.22) at +0.70 eV."]}, "run_times": {"this_property": ["Our DFT code, r²SCAN single point with density of states (12 atoms, 252 k-points, 1,768-point k-mesh for the density of states, spin-polarised): 69 s on 16 vCPUs (Intel Xeon)."]}}